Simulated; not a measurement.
{"title": "H₂O₂ breaking the Si–Si dimer bond of (*Si)₂(*SiH)SiH, on Si(100)-(2×1), with one H on each dimer atom (strained by -2%)", "sort": "cleavage of a dimer bond", "process": "chemical etching, by neutral molecules or atoms in a vacuum, with no ions, light or solvent", "equation": "(*Si)₂(*SiH)SiH + H₂O₂(g) → (*Si)₂SiH(OH) + *SiH(OH)", "notation": "A star marks an atom that is bound to the rest of the solid, a dot a dangling bond, and (g) one molecule or atom in the gas.", "surface": "Si(100)-(2×1), with one H on each dimer atom. The slab was compressed by 2% along both directions of its plane, and its held atoms kept their heights.", "molecules": ["H₂O₂, hydrogen peroxide"], "series": [{"series": "A molecule breaks one of a surface atom's bonds (the proton's relay: none; the surface: Si(100)-(2×1), with one H on each dimer atom; the site: 1; the bond: to *SiH (a dimer bond); the atom's end groups: H; the atom's bonds to the solid: 3; the strain, in %: -2)", "what_changes": "the etchant", "here": "H₂O₂"}, {"series": "A molecule breaks one of a surface atom's bonds (the etchant: H₂O₂; the proton's relay: none; the surface: Si(100)-(2×1), with one H on each dimer atom; the site: 1; the atom's end groups: H; the atom's bonds to the solid: 3; the strain, in %: -2; the kind of bond: one to the solid)", "what_changes": "the bond", "here": "to *SiH (a dimer bond)"}, {"series": "A molecule breaks one of a surface atom's bonds (the etchant: H₂O₂; the proton's relay: none; the surface: Si(100)-(2×1), with one H on each dimer atom; the site: 1; the bond: to *SiH (a dimer bond); the atom's end groups: H; the atom's bonds to the solid: 3)", "what_changes": "the strain, in %", "here": "-2"}], "method": {"slab": "The slab was cut from the bulk crystal, with 7 atomic layers and an H-capped back. The lowest 2 layers and their H are held. For this record DFT relaxed all but the 32 held atoms of the slab's 80 (Si₅₆H₂₄), in a periodic cell of 10.65 by 10.65 Å at 90° (1.14 nm²) that is 27.5 Å high. The cell's sides and the held atoms' places were set beforehand, with our DFT code, another plane-wave PAW code.", "dft": "Plane-wave PAW DFT in VASP 6.6.1, with a cutoff of 500 eV, a 2×2 mesh of k-points shifted from Γ by 0.5 and 0.5 of a step, Gaussian smearing of 0.01 eV and a dipole correction. Each gas is one molecule in a box, at the same cutoff. The PAW datasets are VASP's H_GW, O_GW_new and Si, whose projectors are applied in real space on slabs. Structures were converged on r²SCAN+rVV10's own forces, to 0.03 eV/Å unless a doubt says otherwise, by our optimiser, in which a learned potential only chooses the next point. Each energy is then a single point from a fresh start, with its total moment held at a whole number. Where a closed shell on a slab had orbitals that polarise easily, or a narrow gap, a start with opposed moments was tried too, and a triplet if that won, if the gap was narrow or, in r²SCAN+rVV10, if one atom had filled and empty levels close together. A molecule with a small gap was tried at other total moments. Other methods began from r²SCAN+rVV10's moments, and on a slab kept an open shell's total. The lowest state is given, and that search can miss a lower one. The values in HSE06-D3(BJ), rev-vdW-DF2 and RPBE are such single points on r²SCAN+rVV10's structures, and not those methods' own minima or saddles. RPBE has no dispersion term, so can put a state that dispersion binds, as it does a large adsorbed molecule, far too high. The values on a finer k-mesh are single points on the same structures. Short launches in RPBE start each run, seed its spins, and print the charges of r²SCAN+rVV10's orbitals, which they then hold still. Their energies and forces, of which VASP can warn, aren't used. HSE06's exact exchange is on VASP's coarser grid (PRECFOCK = Fast), which by an estimate puts about 1% of such cases off by 0.02 to 0.05 eV, or over 10% of a small value.", "search": "Paths were searched with the potential PET-MAD (PET-MAD-S 1.6, learned from r²SCAN without spin), with D3(BJ) added. From 1 choice of reacting atoms it relaxed 112 poses with the bonds half made, tried to climb from 17 of them to saddles, and drove the bonds from 26 other starts, and found 4 paths, repeats included. 3 of the lowest paths were then tried in DFT. A path, or another reaction altogether, may exist. Beside those counts, a second search from 40 new starts, with another learned potential, offered DFT no further path. Paths that begin after some other reaction were refused. That was so for 2 of the first search's tries, so another reaction may come first. Products with no other broken bond were also sought from every side of the bond. In a further try DFT led the etchant to the bond along 2 open lines, which PET-MAD had helped to choose. On a line, one of the etchant's atoms was held near points 0.2 Å apart while the rest relaxed roughly, and was then let go. Saddles were sought freely from the humps of any line that ended as asked. Of 2 starts, none gave the step's new bonds with no other change, and 1 took the etchant to another atom or bond.", "zero_point_terms": "They are harmonic, from the vibrations of 12 atoms at and around the reacting bonds, with all the others held. DFT's are from central differences of 0.03 Å, which soften the turning of an X–H, so that a free H₂'s or HF's reads up to about 200i cm⁻¹. "}, "known_errors": ["Where 17 saddles from the same search were set against experiments, mostly for small molecules on silicon and metals, r²SCAN+rVV10's energy from the gas was off by 0.38 eV on average (70% of their mean size), and too low in 16. Against seven measured activation energies of eliminations from silanes, halodisilanes and germanes in the gas, r²SCAN+rVV10 with zero-point terms was off by 0.18 eV on average (8%), and missed our mark on the changes between like reactions (0.28 eV off, or about 100% of their mean size). On those molecules ωB97M-V (7%) and CCSD(T) (5%) met our marks. The highest step of one atom's removal didn't predict the measured activation energies of eight whole etches of Si and SiO₂, and missed our mark. Three of those, all by halogens or their atoms, had a stage for which no path to a stable product was found, and the other five were off by 0.8 eV on average (about 80%). These checks, and any counts of repeated searches, are from calculations in our DFT code, another code. The quickest 26 of 28 steps that were searched afresh in both codes had the same sort of outcome, though in one a search found only a part of the path. Their r²SCAN+rVV10 barriers and other energies differed by a mean 0.018 eV (under 2%), and by at most 0.05 eV but for two reaction energies (0.13 and 0.28 eV), whose searches probably found different products. The other 2 weren't compared.", "In a random 44 steps with a whole barrier, a harder search from another seed moved that by a mean 0.04 eV (3%), and lowered no highest saddle by over 0.05 eV, but in two it found only a barrier 0.3 or 0.5 eV (5 or 48%) higher. Of eight with a partial or stray path, it lowered one by 1.05 eV (75% of those barriers' mean). Of 11 with no barrier, it gave a saddle in one. ", "Energies are electronic ones, extrapolated to no smearing, with no zero-point, thermal or entropy terms and no spin–orbit coupling. They hold for this slab and coverage, and the slab's size wasn't varied for this case."], "doubts": ["In this step both of the molecule's halves form new bonds. A step in which one atom is taken and the rest escapes as a radical wasn't searched, and may be easier.", "This is the flat monohydride, whereas a wafer that was last cleaned in HF is rougher and richer in H."], "reacting_bonds": {"mechanism_searched": "The reacting Si atom gains OH, and the Si atom from which it parts gains OH.", "where_the_product's_search_began": "directly", "bonds_to_form": ["Si49–O81", "Si52–O82"], "bonds_to_break": ["O81–O82", "Si49–Si52"]}, "outcome": "No path for this step was found, so the barrier is unknown. The search ended thus: “It reacted in another way first.” The product is the lowest that a separate search with the potential found, relaxed by DFT.", "values": [{"quantity": "barrier", "definition": "No path was found.", "eV": null}, {"quantity": "adsorption energy", "definition": "The energy of the adsorbed complex less that of the reactants apart. It's negative where the gas binds, before it reacts. Only places near the reacting sites were searched.", "eV": {"r²SCAN+rVV10": -0.26, "HSE06-D3(BJ)": -0.21, "rev-vdW-DF2": -0.22, "RPBE": 0.11, "r²SCAN+rVV10 on a finer k-mesh": -0.26}, "agreement": "The slab's 3 methods with dispersion agree on the sign, and span 0.05 eV, or 19% of r²SCAN+rVV10's value. RPBE, without dispersion, has the opposite sign to r²SCAN+rVV10.", "zero_point_term_to_add_eV": {"r²SCAN+rVV10": 0.03}}, {"quantity": "reaction energy", "definition": "The energy of the surface after the step less that of the reactants apart. It's negative where the step releases energy.", "eV": {"r²SCAN+rVV10": -5.24, "HSE06-D3(BJ)": -5.09, "rev-vdW-DF2": -4.92, "RPBE": -4.27, "r²SCAN+rVV10 on a finer k-mesh": -5.23}, "agreement": "The slab's 3 methods with dispersion agree on the sign, and span 0.32 eV, or 6% of r²SCAN+rVV10's value. RPBE, without dispersion, has the same sign as r²SCAN+rVV10.", "zero_point_term_to_add_eV": {"r²SCAN+rVV10": 0.08}}], "states": {"about": "All of these are r²SCAN+rVV10's, unless a key names another method. An atom's number is its place in the cell, and a bonded neighbour is any atom within about 1.3 times the sum of the covalent radii, which at a saddle can be a mere contact. Energies count from the surface before the step, with any arriving gas far away. Stiff vibrations are the harmonic ones above 1300 cm⁻¹, of the atoms around the reacting bonds alone. A slab's gap and edges are those of the whole thin slab at its k-points, surface states and underside included, so they aren't the material's own. Those points omit Γ, so they can overstate even the slab's gap, and serve only to compare states. Where a molecule has no bound empty level, its LUMO is a state of its box. The dipole is the whole cell's, and is positive where its positive end is on top. Bader's charges are left out where their basins were doubtful, and on a slab with covalent bonds between like atoms, where their signs can mislead. Hirshfeld's are on another scale, and are usually several times smaller. ", "in_order": [{"state": "the surface before the step", "is": "a minimum", "lengths_Å": {"Si49–Si52": 2.4}, "stiff_vibrations_per_cm": [2157, 2163], "bonded_neighbours_Å": {"Si49": "H73 1.49, Si48 2.33, Si41 2.33, Si52 2.40", "Si52": "H76 1.49, Si43 2.33, Si44 2.33, Si49 2.40"}, "hirshfeld_charges_e": {"Si49": 0.07, "Si52": 0.07}, "gap_eV": {"r²SCAN+rVV10": 1.66, "HSE06-D3(BJ)": 2.12}, "band_edges_from_the_vacuum_eV": {"r²SCAN+rVV10": {"highest_filled": -5.05, "lowest_empty": -3.39}, "HSE06-D3(BJ)": {"highest_filled": -5.3, "lowest_empty": -3.18}}, "dipole_e_Å": 0.04}, {"state": "the arriving gas", "is": "a molecule of H₂O₂", "lengths_Å": {"O81–O82": 1.45}, "stiff_vibrations_per_cm": [1326, 1430, 3721, 3733], "bonded_neighbours_Å": {"O81": "H83 0.97, O82 1.45", "O82": "H84 0.97, O81 1.45"}, "hirshfeld_charges_e": {"O81": -0.16, "O82": -0.16}, "homo_lumo_gap_eV": {"r²SCAN+rVV10": 5.91, "HSE06-D3(BJ)": 7.35}}, {"state": "the adsorbed complex", "is": "a minimum off the path, the lowest that was found with the gas whole, which may lie at another site", "energy_eV": -0.26, "lengths_Å": {"O81–O82": 1.45, "H83–H73": 1.86, "H83–Si49": 2.93}, "stiff_vibrations_per_cm": [1339, 1413, 2111, 2184, 3613, 3697], "bonded_neighbours_Å": {"Si49": "H73 1.50, Si41 2.33, Si48 2.33, Si52 2.40", "H73": "Si49 1.50", "O81": "H83 0.97, O82 1.45", "O82": "H84 0.97, O81 1.45", "H83": "O81 0.97"}, "hirshfeld_charges_e": {"Si49": 0.07, "H73": -0.07, "O81": -0.15, "O82": -0.12, "H83": 0.13}, "gap_eV": {"r²SCAN+rVV10": 1.66, "HSE06-D3(BJ)": 2.12}, "dipole_e_Å": -0.07}, {"state": "the surface after the step", "is": "a minimum", "energy_eV": -5.24, "lengths_Å": {"Si49–O81": 1.63, "Si52–O82": 1.68, "O81–O82": 2.67, "Si49–Si52": 4.3}, "stiff_vibrations_per_cm": [2166, 2182, 3432, 3805], "bonded_neighbours_Å": {"Si49": "H73 1.49, O81 1.63, Si48 2.34, Si41 2.34", "Si52": "H76 1.49, O82 1.68, Si43 2.33, Si44 2.33", "O81": "H83 0.98, Si49 1.63", "O82": "H84 0.96, Si52 1.68"}, "hirshfeld_charges_e": {"Si49": 0.22, "Si52": 0.22, "O81": -0.31, "O82": -0.24}, "gap_eV": {"r²SCAN+rVV10": 1.61, "HSE06-D3(BJ)": 2.07}, "band_edges_from_the_vacuum_eV": {"r²SCAN+rVV10": {"highest_filled": -4.96, "lowest_empty": -3.35}, "HSE06-D3(BJ)": {"highest_filled": -5.23, "lowest_empty": -3.17}}, "dipole_e_Å": 0.09}]}, "structures": {"about": "Positions in Å of the reacting groups and the atoms that hold them, with the vacuum along +z. The minima and saddles are r²SCAN+rVV10's. The slab is periodic in its plane, so two bonded atoms may be printed a cell apart.", "the surface before the step": "Si41 4.06 6.59 13.80; Si43 3.93 1.40 13.80; Si44 6.59 4.06 13.80; Si48 1.40 3.93 13.80; Si49 3.15 4.85 15.05; Si52 4.84 3.15 15.05; H73 2.75 5.24 16.43; H76 5.24 2.75 16.43", "the surface after the step": "Si41 4.03 6.62 13.82; Si43 3.94 1.36 13.80; Si44 6.63 4.04 13.79; Si48 1.37 3.96 13.81; Si49 2.48 5.51 15.18; Si52 5.52 2.47 15.11; H73 1.46 6.53 15.52; H76 6.55 1.47 15.51; O81 3.01 4.96 16.63; O82 4.87 3.04 16.54; H83 3.67 4.23 16.63; H84 5.49 3.16 17.26"}, "run_times": ["r²SCAN+rVV10 relaxation in VASP, with the learned potential PET-MAD choosing the steps (80 atoms): 462 s on 16 vCPUs (AMD EPYC).", "r²SCAN+rVV10 single point in VASP, after a rough start in RPBE, 21 runs (80 to 84 atoms): 195 to 3,852 s each on 32 vCPUs (AMD EPYC, Intel Xeon).", "search for the step's paths with the learned potential PET-MAD and D3(BJ), 2 runs (84 atoms): 1,846 to 4,361 s each on 16 vCPUs (AMD EPYC).", "starts for a second search with the learned potential PET-MAD and D3(BJ), 2 runs (84 atoms): 241 to 247 s each on 8 vCPUs (AMD EPYC, Intel Xeon).", "searches for saddles and their ends with a learned potential, and not DFT, 2 runs (84 atoms): 242 to 275 s each on one shared H100.", "r²SCAN+rVV10 relaxation in VASP, with the learned potential PET-MAD choosing the steps, 11 runs (80 to 84 atoms): 238 to 653 s each on 32 vCPUs (AMD EPYC, Intel Xeon).", "r²SCAN+rVV10 relaxation of a molecule in VASP, with the learned potential PET-MAD choosing the steps (4 atoms): 272 s on 8 vCPUs (AMD EPYC).", "r²SCAN+rVV10 single point of a molecule in VASP, after a rough start in RPBE, 2 runs (4 atoms): 46 to 99 s each on 8 vCPUs (AMD EPYC).", "r²SCAN+rVV10 search for saddles and their ends in VASP, with the learned potential PET-MAD choosing the steps, 2 runs (84 atoms): 5,307 to 62,711 s each on 32 vCPUs (AMD EPYC, Intel Xeon).", "search for the lowest product with the learned potential PET-MAD and D3(BJ) (84 atoms): 444 s on 16 vCPUs (AMD EPYC).", "rev-vdW-DF2 single point of a molecule in VASP, after a rough start in RPBE (4 atoms): 37 s on 8 vCPUs (AMD EPYC).", "RPBE single point of a molecule in VASP, after a rough start in RPBE (4 atoms): 22 s on 8 vCPUs (AMD EPYC).", "HSE06-D3(BJ) single point of a molecule in VASP, after a rough start in RPBE (4 atoms): 30 s on 8 vCPUs (AMD EPYC).", "rev-vdW-DF2 single point in VASP, after a rough start in RPBE, 6 runs (80 to 84 atoms): 178 to 714 s each on 16 vCPUs (AMD EPYC, Intel Xeon).", "RPBE single point in VASP, after a rough start in RPBE, 6 runs (80 to 84 atoms): 114 to 345 s each on 16 vCPUs (AMD EPYC, Intel Xeon).", "HSE06-D3(BJ) single point in VASP, after a rough start in RPBE, 6 runs (80 to 84 atoms): 371 to 9,568 s each on 32 vCPUs (AMD EPYC, Intel Xeon).", "r²SCAN+rVV10 force constants by finite differences in VASP, 6 runs (80 to 84 atoms): 3,923 to 8,687 s each on 32 vCPUs (AMD EPYC, Intel Xeon).", "r²SCAN+rVV10 force constants by finite differences in VASP (4 atoms): 442 s on 8 vCPUs (AMD EPYC).", "search for open lines to the bond with the learned potential PET-MAD and D3(BJ) (84 atoms): 501 s on 16 vCPUs (Intel Xeon).", "r²SCAN+rVV10 search for a direct attack in VASP, with the learned potential PET-MAD choosing the steps, 2 runs (84 atoms): 2,027 to 3,450 s each on 32 vCPUs (AMD EPYC).", "search for an intact product with the learned potential PET-MAD and D3(BJ) (84 atoms): 244 s on 16 vCPUs (Intel Xeon)."]}